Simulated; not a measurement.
{"formula": "BaAgS2", "space_group": "P4/mmm", "property": "plasma frequency and Fermi velocity", "method": {"name": "r²SCAN+rVV10", "program": "The DFT code and BoltzTraP2 26.3.1", "known_error": "In our tests on 28 metals, its plasma frequencies missed the measured ones by 13% in the median and were mostly too high, most of all in the magnets Fe and FeSn, at 1.7 and 2.6 times the measured."}, "notes": ["BoltzTraP2 interpolated the bands from 476 irreducible k-points. The sums over the Fermi surface are at 300 K, without spin–orbit coupling. The plasma frequency is Drude's, unscreened. All electrons are taken to have one mean free path λ, which isn't calculated. Correlations that make electrons heavier are left out."], "structure": {"cell": {"a": 4.963, "c": 4.171}, "sites": [["Ag", "1a", 0, 0, 0], ["Ba", "1d", 0.5, 0.5, 0.5], ["S", "2f", 0, 0.5, 0]], "relaxed_in": "r²SCAN+rVV10", "starting_structure": "a calculated one from the Alexandria database"}, "values": {"plasma_frequency_eV": 3.98, "rms_fermi_velocity_1e5_m_per_s": 7.83, "resistivity_times_mean_free_path_1e-16_ohm_m2": 27.2, "lowest_plasma_frequency_eV": 0.38, "highest_plasma_frequency_eV": 4.87, "resistivity_times_mean_free_path_along_best_axis_1e-16_ohm_m2": 18.3, "resistivity_times_mean_free_path_along_worst_axis_1e-16_ohm_m2": 936}, "ground_state": {"method": "r²SCAN+rVV10", "program": "dft", "energy_above_hull_meV_per_atom": 58, "magnetic_order": "none"}, "notes_on_the_results": {"notes": ["The plasma frequency is 4.87 eV in the ab plane and 0.38 along c, with a root mean square of 3.98. On their own k-mesh, these sums have 0.25 states per eV and atom at the Fermi level.", "The resistivity times λ is 18.3 × 10⁻¹⁶ Ω m² in the ab plane and 936 along c, with a harmonic mean of 27.2."]}, "run_times": {"this_property": ["r²SCAN+rVV10 single point with band energies, 4 runs (4 atoms, 432 k-points): from 16 s (bands at 80 k-points) to 21 s (bands at 320 k-points) on 4 vCPUs (Intel Xeon), summing to 73 s.", "r²SCAN+rVV10 single point with band energies (4 atoms, 432 k-points, bands at 476 k-points): 5 s on 16 vCPUs (AMD EPYC).", "BoltzTraP2, band interpolation and Boltzmann transport, 3 runs (4 atoms): from 7 s (2 bands, 80 irreducible k-points) to 7 s (3 bands, 476 irreducible k-points) on 4 vCPUs (AMD EPYC), summing to 21 s.", "Together these used 7.6 vCPU-minutes."]}}